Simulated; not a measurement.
{"formula": "La3CuSiS7", "space_group": "P6_3", "property": "surface energy and band edges", "of": {"face": "(1 0 -1 1)", "terminations": ["S (out of LaS2), with S (out of LaS2) at 0.64 Å and La at 0.77 Å beneath it as cut", "LaS (out of LaS2), with S at 0.17 Å, LaS (out of LaS2) at 0.51 Å and Cu at 1.25 Å beneath it as cut"]}, "method": {"name": "r²SCAN on a slab", "program": "dft"}, "notes": ["The cut isn't flat, but goes round some atoms.", "The cut breaks 14.4 La–S (2.93 to 3.17 Å), 0.9 Cu–Cu (2.93 Å) and 0.9 Si–S (2.14 Å) bonds per nm², for the two new faces together.", "The Cu–Cu pairs were taken for bonds by their distances alone. Here those atoms are at most weakly bonded to each other, so those pairs are better read as contacts.", "The slab's two sides differ, so its energy and stress are their means, and any pair of numbers is in the order of the terminations.", "The slab is bare and stoichiometric. A learned potential (PET-OMat) chose its cut.", "The remaining notes are on the crystal's structure and ground state.", "r²SCAN puts Cu's and Ag's filled d levels too high, so such a compound's gap is typically 0.6 to 1.1 eV too narrow, and can close."], "caution": "Some of these results are doubtful; see the notes after them.", "values": {"mean_surface_energy_J_per_m2": null, "ionisation_energy_eV": null, "electron_affinity_eV": null}, "structure": {"cell": {"a": 10.358, "c": 5.851}, "sites": [["La", "6c", 0.1233, 0.3568, 0], ["Cu", "2a", 0, 0, 0.0223], ["Si", "2b", "1/3", "2/3", 0.4138], ["S", "2b", "1/3", "2/3", 0.7732], ["S", "6c", 0.0843, 0.2466, 0.5135], ["S", "6c", 0.1161, 0.5899, 0.2752]], "relaxed_in": "r²SCAN", "starting_structure": "a calculated one from the Materials Project", "slab": {"atoms": 120, "thickness_A": 24.5, "surface_cell": {"a": 10.36, "b": 11.9, "gamma": 64.2}}}, "ground_state": {"method": "r²SCAN", "program": "dft", "energy_above_hull_meV_per_atom": 0, "magnetic_order": "none"}, "notes_on_the_results": {"notes": ["As cut, the slab has an electric field inside, from a polar cut or from charge that passes between its sides, and it wasn't relaxed. Another termination of this face needn't have one. Such a field tilts a slab's levels, and makes its energy depend on its thickness. So its figures are unreliable, and none is given as a value."], "on_the_method": {"known_error": "None applies, since it gives no value."}}, "run_times": {"this_property": ["The learned potential PET-OMat, first guess at the structure, which DFT may not use (24 atoms): 8 s on 4 vCPUs (Intel Xeon).", "The learned potential PET-OMat, screening and relaxations of candidate slabs, 5 runs (at most 128 atoms): from 59 s (1 face) to 9.2 min (13 faces) on 16 vCPUs, summing to 14 min.", "r²SCAN relaxation in a fixed cell, 6 runs (cell with vacuum): from 34 s (48 atoms, 6 k-points, 5 steps) to 70 s (72 atoms, 3 k-points, 7 steps) on 16 vCPUs (AMD EPYC), summing to 5.4 min.", "r²SCAN single point, 21 runs: from 20 s (48 atoms, 6 k-points, cell with vacuum) to 14 min (120 atoms, 30 k-points, cell with vacuum) on 16 vCPUs (AMD EPYC), summing to 41 min.", "r²SCAN single point, 5 runs (24 atoms): from 15 s (20 k-points) to 67 s (40 k-points) on 4 vCPUs (AMD EPYC), summing to 3.2 min.", "r²SCAN single point (120 atoms, 25 k-points, cell with vacuum): 8.3 min on 32 vCPUs (AMD EPYC).", "r²SCAN single point with band energies, 3 runs (72 atoms, 8 k-points, bands at 18 k-points, cell with vacuum): 2.7 to 3.3 min each on 16 vCPUs (AMD EPYC), summing to 8.9 min.", "r²SCAN single point with band energies, 2 runs (24 atoms, bands at 1 k-point): 18 s (16 k-points) and 30 s (36 k-points) on 4 vCPUs (AMD EPYC).", "HSE06 single point with band energies (24 atoms, 36 k-points, bands at 2 k-points): 63 s on 32 vCPUs (Intel Xeon).", "HSE06 single point, 3 runs (48 atoms, cell with vacuum): from 16 min (3 k-points) to 38 min (6 k-points) on 16 vCPUs (AMD EPYC), summing to 73 min.", "Together these used 43 vCPU-hours.", "These runs were for 9 cuts of its faces together."]}}